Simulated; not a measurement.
{"formula": "NaGdMgWO6", "space_group": "P2_1", "property": "phonon spectrum", "method": {"name": "harmonic phonons by finite displacements in r²SCAN", "program": "The DFT code for the forces and phonopy 4.13 for the interpolation, with our own scripts for the force constants and sums", "known_error": "In our tests of r²SCAN on magnetic insulators, mostly with a U, the highest optical frequency at Γ, without any longitudinal shift, was typically 1% from the measured one and at worst 35% (17 crystals), and the entropy, which lacks the spins' part, up to 22% too low (4)."}, "notes": ["The force constants are from frozen waves at 8 distinct wavevectors, on a superlattice that is at least 10 Å across.", "The LO–TO splitting is from Born charges and ε∞ found by perturbation theory with PBEsol+U, on the crystal as relaxed in PBEsol+U, with a U of 6.2 eV on W, so the longitudinal modes and the highest frequency are less sure than the rest.", "The optical frequencies at Γ are without the shift of the longitudinal modes.", "The sums over the modes are given whether or not the crystal survives to each temperature, and leave out anharmonicity, thermal expansion and the spins' part.", "An instability between the calculated wavevectors could be missed, as could a weak one to a uniform strain.", "The Debye temperature is that of a Debye spectrum with the same mean frequency, and can lie far from the usual one, which rests on the sound waves.", "The dispersion's lines are in the reciprocal axes of the conventional cell, and run from Γ up to the wave that doubles the primitive cell. A point with * is interpolated, which is least sure for the lowest branches, and can make a real mode imaginary. At ζ = 0 the longitudinal modes have their shift for that direction.", "Wavevectors q are in the reciprocal axes of the conventional cell.", "The values leave out spin–orbit coupling.", "The remaining notes are on the crystal's structure and ground state.", "In a wide-gap oxide of Ti, V, Nb, Ta, Mo or W, the gap in r²SCAN is typically 0 to 15% below the measured edge of absorption, by our tests.", "r²SCAN can choose the wrong magnetic order, or give one to a crystal that really has none."], "values": {"has_imaginary_modes": false, "highest_frequency_cm-1": 897, "optical_frequencies_at_gamma_cm-1": [89, 97, 114, 125, 132, 135, 137, 148, 154, 161, 165, 165, 174, 190, 196, 206, 221, 234, 242, 267, 272, 277, 284, 284, 300, 305, 307, 319, 320, 328, 336, 347, 353, 354, 371, 376, 394, 413, 418, 431, 464, 468, 481, 494, 504, 519, 554, 555, 563, 616, 622, 677, 685, 755, 793, 855, 865], "highest_longitudinal_frequency_at_gamma_cm-1": 894, "frequencies_at_zone_boundary_cm-1": {"q = (0, 0, 1/2)": [52, 52, 85, 92, 94, 118, 119, 122, 127, 135, 140, 155, 158, 165, 170, 189, 190, 201, 213, 229, 229, 235, 250, 273, 283, 286, 298, 300, 300, 314, 321, 330, 338, 347, 355, 362, 364, 369, 370, 386, 422, 430, 466, 469, 472, 484, 495, 508, 520, 553, 555, 595, 619, 652, 681, 682, 752, 818, 867, 897], "q = (1/2, 1/2, 0)": [74, 74, 91, 91, 105, 105, 125, 125, 135, 135, 146, 146, 161, 161, 166, 166, 176, 176, 226, 226, 244, 244, 271, 271, 280, 280, 294, 294, 306, 306, 330, 330, 338, 338, 365, 365, 387, 387, 403, 403, 421, 421, 441, 441, 472, 472, 512, 512, 537, 537, 599, 599, 621, 621, 730, 730, 776, 776, 857, 857], "q = (1/2, 0, 1/2)": [76, 78, 88, 96, 99, 100, 116, 125, 131, 136, 140, 156, 164, 173, 180, 181, 187, 189, 207, 218, 219, 230, 264, 271, 277, 284, 289, 309, 316, 324, 324, 334, 344, 358, 360, 363, 371, 373, 380, 384, 427, 433, 440, 446, 454, 487, 502, 517, 527, 528, 561, 573, 644, 678, 682, 718, 732, 824, 858, 879], "q = (0, 1/2, 1/2)": [80, 80, 85, 85, 97, 97, 117, 117, 130, 130, 157, 157, 174, 174, 180, 180, 200, 200, 212, 212, 242, 242, 265, 265, 290, 290, 305, 305, 316, 316, 329, 329, 343, 343, 350, 350, 370, 370, 388, 388, 427, 427, 456, 456, 469, 469, 514, 514, 534, 534, 577, 577, 611, 611, 718, 718, 792, 792, 868, 868], "q = (0, 1/2, 0)": [81, 81, 90, 90, 99, 99, 124, 124, 133, 133, 148, 148, 167, 167, 179, 179, 192, 192, 218, 218, 241, 241, 272, 272, 288, 288, 299, 299, 314, 314, 333, 333, 343, 343, 348, 348, 374, 374, 391, 391, 427, 427, 454, 454, 476, 476, 515, 515, 534, 534, 578, 578, 613, 613, 728, 728, 790, 790, 860, 860], "q = (1/2, 0, 0)": [82, 83, 87, 90, 97, 102, 124, 128, 130, 141, 146, 151, 165, 169, 172, 180, 184, 187, 206, 213, 227, 239, 258, 272, 283, 289, 295, 307, 313, 320, 321, 326, 340, 352, 353, 365, 366, 373, 373, 422, 422, 430, 438, 446, 466, 488, 506, 514, 522, 536, 556, 572, 656, 677, 695, 703, 742, 824, 856, 870], "q = (1/2, 1/2, 1/2)": [84, 84, 95, 95, 102, 102, 113, 113, 130, 130, 147, 147, 162, 162, 176, 176, 193, 193, 224, 224, 239, 239, 262, 262, 279, 279, 303, 303, 319, 319, 326, 326, 347, 347, 366, 366, 382, 382, 402, 402, 415, 415, 446, 446, 468, 468, 509, 509, 535, 535, 598, 598, 626, 626, 724, 724, 780, 780, 860, 860]}, "dispersion_cm-1": {"(ζ, 0, 0)": {"ζ = 0": [0, 0, 0, 89, 97, 114, 125, 134, 137, 137, 148, 154, 161, 165, 171, 175, 190, 198, 207, 222, 234, 242, 270, 272, 277, 284, 286, 305, 307, 317, 319, 326, 328, 342, 347, 353, 369, 374, 394, 412, 418, 430, 464, 465, 468, 494, 504, 515, 525, 554, 558, 567, 622, 662, 677, 712, 755, 823, 856, 865], "ζ = 1/4*": [49, 50, 80, 94, 97, 113, 121, 129, 130, 144, 147, 153, 160, 163, 168, 176, 188, 195, 205, 221, 225, 243, 264, 272, 285, 286, 293, 306, 311, 319, 321, 325, 334, 342, 352, 363, 366, 369, 395, 410, 420, 426, 449, 459, 468, 492, 502, 516, 522, 547, 557, 567, 640, 672, 682, 709, 750, 823, 856, 868], "ζ = 1/2": [82, 83, 87, 90, 97, 102, 124, 128, 130, 141, 146, 151, 165, 169, 172, 180, 184, 187, 206, 213, 227, 239, 258, 272, 283, 289, 295, 307, 313, 320, 321, 326, 340, 352, 353, 365, 366, 373, 373, 422, 422, 430, 438, 446, 466, 488, 506, 514, 522, 536, 556, 572, 656, 677, 695, 703, 742, 824, 856, 870]}, "(0, ζ, 0)": {"ζ = 0": [0, 0, 0, 90, 97, 114, 125, 132, 135, 143, 151, 156, 161, 165, 168, 174, 192, 196, 206, 221, 235, 243, 267, 275, 278, 284, 300, 304, 307, 311, 319, 320, 328, 336, 353, 354, 371, 376, 392, 413, 414, 431, 459, 465, 481, 493, 499, 508, 519, 555, 563, 571, 616, 631, 685, 755, 770, 793, 855, 865], "ζ = 1/4*": [48, 51, 76, 93, 97, 109, 120, 129, 137, 144, 146, 152, 160, 164, 171, 185, 187, 195, 209, 229, 229, 244, 268, 273, 281, 284, 300, 307, 310, 315, 324, 332, 334, 342, 349, 351, 371, 379, 384, 408, 412, 439, 448, 464, 478, 483, 505, 517, 522, 544, 574, 574, 611, 625, 700, 748, 779, 794, 856, 864], "ζ = 1/2": [81, 81, 90, 90, 99, 99, 124, 124, 133, 133, 148, 148, 167, 167, 179, 179, 192, 192, 218, 218, 241, 241, 272, 272, 288, 288, 299, 299, 314, 314, 333, 333, 343, 343, 348, 348, 374, 374, 391, 391, 427, 427, 454, 454, 476, 476, 515, 515, 534, 534, 578, 578, 613, 613, 728, 728, 790, 790, 860, 860]}, "(0, 0, ζ)": {"ζ = 0": [0, 0, 0, 89, 97, 114, 125, 133, 137, 138, 148, 154, 165, 165, 167, 179, 190, 197, 206, 224, 234, 242, 272, 274, 277, 284, 284, 300, 305, 310, 319, 328, 334, 346, 347, 353, 358, 373, 394, 410, 418, 422, 464, 468, 475, 488, 494, 504, 520, 554, 555, 592, 622, 646, 677, 686, 755, 814, 865, 894], "ζ = 1/4*": [34, 35, 59, 89, 97, 116, 124, 126, 132, 140, 145, 155, 161, 165, 169, 184, 190, 203, 204, 226, 234, 237, 260, 275, 278, 285, 291, 298, 305, 313, 321, 329, 332, 349, 351, 356, 359, 370, 384, 400, 419, 427, 466, 467, 474, 486, 495, 506, 520, 553, 555, 594, 620, 649, 679, 685, 753, 816, 866, 895], "ζ = 1/2": [52, 52, 85, 92, 94, 118, 119, 122, 127, 135, 140, 155, 158, 165, 170, 189, 190, 201, 213, 229, 229, 235, 250, 273, 283, 286, 298, 300, 300, 314, 321, 330, 338, 347, 355, 362, 364, 369, 370, 386, 422, 430, 466, 469, 472, 484, 495, 508, 520, 553, 555, 595, 619, 652, 681, 682, 752, 818, 867, 897]}}, "density_of_states": {"bin_width_cm-1": 50, "percent_of_modes": [0, 7, 11, 11, 7, 8, 12, 9, 6, 5, 6, 3, 3, 1, 3, 2, 1, 3]}, "mean_frequency_cm-1": 352, "mean_frequency_by_element_cm-1": {"Na": 184, "Gd": 134, "Mg": 331, "W": 197, "O": 446}, "debye_temperature_of_the_mean_frequency_K": 676, "widest_gap_cm-1": 18, "branch_groups": [{"branches": 58, "range_cm-1": [0, 836], "kinetic_energy_percent": {"O": 59, "Gd": 10, "Mg": 10, "Na": 10, "W": 10}}, {"branches": 2, "range_cm-1": [854, 897], "kinetic_energy_percent": {"O": 98}}], "zero_point_energy_meV_per_atom": 65.6, "vibrational_free_energy_meV_per_atom": {"50 K": 65, "100 K": 64, "200 K": 55, "298 K": 38, "600 K": -50, "1000 K": -222}, "vibrational_entropy_J_per_K_mol_atoms": {"50 K": 1.2, "100 K": 4.9, "200 K": 13.0, "298 K": 19.9, "600 K": 34.9, "1000 K": 47.1}, "isochoric_heat_capacity_J_per_K_mol_atoms": {"50 K": 2.9, "100 K": 8.1, "200 K": 15.4, "298 K": 19.2, "600 K": 23.1, "1000 K": 24.2}, "isochoric_specific_heat_at_298_K_J_per_g_K": 0.397, "mean_on_site_force_constant_N_per_m": {"Na": 51, "Gd": 217, "Mg": 167, "W": 704, "O": 225}, "rms_displacement_along_one_axis_at_298_K_Å": {"Na": 0.116, "Gd": 0.068, "Mg": 0.07, "W": 0.056, "O": 0.08}, "rms_displacement_along_one_axis_at_0_K_Å": {"Na": 0.067, "Gd": 0.031, "Mg": 0.048, "W": 0.026, "O": 0.055}, "rms_displacement_by_axis_at_298_K_Å": {"Na": {"a": 0.109, "b": 0.12, "c": 0.118}, "Gd": {"a": 0.068, "b": 0.067, "c": 0.068}, "Mg": {"a": 0.071, "b": 0.07, "c": 0.069}, "W": {"a": 0.056, "b": 0.056, "c": 0.057}, "O": {"a": 0.08, "b": 0.081, "c": 0.08}}}, "structure": {"cell": {"a": 5.378, "b": 5.506, "c": 7.813, "beta": 90.31}, "sites": [["Na", "2a", 0.2467, 0, 0.001], ["Gd", "2a", 0.2618, 0.0876, 0.5005], ["Mg", "2a", 0.2504, 0.5377, 0.7537], ["W", "2a", 0.2409, 0.5318, 0.2348], ["O", "2a", 0.0465, 0.217, 0.7784], ["O", "2a", 0.0699, 0.2359, 0.2174], ["O", "2a", 0.1552, 0.5037, 0.4949], ["O", "2a", 0.3272, 0.5586, 0.011], ["O", "2a", 0.4466, 0.8073, 0.3087], ["O", "2a", 0.4699, 0.8311, 0.6914]], "relaxed_in": "r²SCAN", "starting_structure": "a calculated one from the Open Quantum Materials Database"}, "ground_state": {"method": "r²SCAN", "program": "dft", "energy_above_hull_meV_per_atom": 0, "magnetic_order": "antiferromagnetic"}, "notes_on_the_results": {"notes": ["The zone's boundary is listed only where a wave doubles the cell. The softest mode there has 44% of its kinetic energy on Gd, 35% on W and 15% on O, and moves the atoms mostly along a. Gd moves furthest.", "The forces are those of its calculated antiferromagnetic order at 0 K."]}, "run_times": {"this_property": ["r²SCAN single point, 271 runs (spin-polarised): from 11 s (20 atoms, 64 k-points) to 64 s (40 atoms, 32 k-points) on 16 vCPUs (AMD EPYC), summing to 2.9 h.", "PBEsol+U single point (20 atoms, 36 k-points, spin-polarised): 21 s on 4 vCPUs (AMD EPYC).", "PBEsol+U single point (20 atoms, 168 k-points, spin-polarised): 28 s on 16 vCPUs (AMD EPYC).", "PBEsol+U relaxation (20 atoms, 36 k-points, spin-polarised, 6 steps): 26 s on 16 vCPUs (AMD EPYC).", "PBEsol+U single point with band energies, 3 runs (20 atoms, 168 k-points, spin-polarised): from 31 s (bands at 15 k-points) to 57 s (bands at 153 k-points) on 16 vCPUs (AMD EPYC), summing to 2.0 min.", "PBEsol+U DFPT permittivity and Born charges with their ground state (20 atoms, 36 k-points, further k-points of its own for the field's response, spin-polarised): 70 s on 16 vCPUs (AMD EPYC).", "phonopy, phonon spectrum and thermal properties from given force constants (20 atoms): 6 s on 4 vCPUs (AMD EPYC).", "phonopy, phonon density of states from given force constants (20 atoms): 3 s on 4 vCPUs (AMD EPYC).", "phonopy, phonon dispersion from given force constants (20 atoms): 2 s on 4 vCPUs (AMD EPYC).", "Together these used 48 vCPU-hours."]}}